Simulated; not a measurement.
{"material": "amorphous W₅₄Ta₃₈Ir₈", "family": "amorphous metals", "design": {"base": "W", "second": "Ta", "second_percent": 38, "third": "Ir", "third_percent": 8, "fourth": null, "fourth_percent": 0}, "nominal_atomic_percent": {"Ir": 8.0, "Ta": 38.0, "W": 54.0}, "method": "One cell of this glass, which learned potentials quenched from the melt and DFT then relaxed. One cell's values scatter about the glass's. So fast a quench leaves more disorder than a real glass has, and the composition may really crystallise or unmix. VASP then calculated the cells in r²SCAN at one k-point, without spin. A cell counts as relaxed if no force is over 0.15 eV/Å. For the moduli, our DFT code relaxed the atoms of this cell further, to a tolerance of 0.01 eV/Å, in r²SCAN at one k-point, at VASP's volume and with spin treated as in VASP. No atom moved by more than 0.01 Å. Our DFT code then relaxed the atoms again under each of six strains, at ±1%. A cell gives no moduli if an atom then moves by over 0.15 Å. One k-point is coarse for a metal, so a finer mesh could move the moduli either way. The moduli are Voigt's averages, an upper bound. Neighbours are counted within the mean of their solid-angle shells, and their means are over the atoms. The mean bond length averages each kind of bond's median. The formation energy is from the elements' crystals and molecules, whose runs had their own cutoff and k-meshes, with no correction.", "check_against_measurements": {"summary": "Against measurements on amorphous metals, this method's mean error, and its root-mean-square error in a change, were: density 3% high and 9% (31 cases); Young's modulus 9% low and 17% (58 cases, and 2 with no value). Over amorphous materials of all sorts, they were 1% high and 2% for 50 bond lengths, and 1% high and 13% for 53 coordination numbers. No formation energy or thermal conductivity was compared. Magnetisations were compared almost only for alloys rich in Fe, Co and Ni. The spins start parallel, so a dilute alloy can keep a moment here and really be no ferromagnet, as Co₄₅Y₅₅ did, with 0.12 T. Moduli for which DFT relaxed the atoms under strain, as here, weren't compared with measurements. In those that were, a learned potential proposed how the atoms shift, which relaxes them less fully, and so gives stiffer values. So this record's method is probably further below measured moduli, on average, than that comparison shows.", "properties": {"density": {"bar": "missed, with an error in a change of 9%, against a bar of 5.5% and 80% for predicting no change", "least_change_taken_as_resolved": "10%"}, "Young's modulus": {"bar": "unchecked", "least_change_taken_as_resolved": "22%"}}}, "atoms_in_the_cell": {"Ir": 8, "Ta": 38, "W": 54}, "density_g_per_cm3": 17.895, "youngs_modulus_gpa": 213.899, "mean_coordination": 13.08, "mean_bond_length_angstrom": 2.926, "formation_energy_ev_per_atom": 0.141, "bulk_modulus_gpa": 248.597, "shear_modulus_gpa": 78.837, "failures": [], "structure_from_the_learned_potential": {"cubic_cell_side_angstrom": 11.931, "positions_angstrom": {"Ir": [[1.126, 0.617, 2.354], [9.362, 8.287, 10.744], [9.072, 0.667, 5.123], [3.576, 8.571, 5.861], [9.914, 10.305, 8.794], [7.088, 8.276, 2.676], [5.213, 0.686, 2.41], [3.557, 3.015, 8.322]], "Ta": [[2.035, 10.101, 7.191], [10.748, 7.109, 5.609], [1.782, 3.682, 6.048], [4.653, 5.331, 9.513], [7.467, 9.16, 8.782], [7.428, 6.392, 9.817], [1.805, 1.844, 10.033], [2.96, 6.804, 11.09], [2.285, 1.014, 6.918], [6.41, 3.926, 8.135], [10.772, 11.357, 3.695], [6.459, 4.862, 5.372], [6.009, 11.388, 10.248], [0.567, 2.342, 0.587], [8.581, 11.33, 11.219], [8.875, 5.138, 6.491], [10.467, 2.747, 6.087], [3.975, 9.961, 11.435], [1.828, 6.319, 5.114], [2.532, 8.5, 3.332], [2.844, 3.941, 11.618], [3.933, 4.346, 4.124], [4.722, 3.336, 1.466], [2.822, 7.325, 8.15], [4.974, 7.158, 4.35], [4.976, 2.343, 10.391], [6.017, 6.949, 7.373], [10.815, 7.493, 0.878], [7.973, 3.815, 1.492], [11.459, 5.238, 7.69], [8.343, 0.731, 2.28], [1.824, 4.863, 9.113], [3.121, 5.977, 2.045], [5.589, 5.876, 0.121], [9.484, 7.237, 8.239], [11.772, 8.659, 7.906], [7.783, 1.552, 9.471], [6.278, 5.543, 2.741]], "W": [[0.162, 7.044, 10.127], [9.736, 0.721, 7.82], [7.412, 11.362, 7.198], [6.275, 9.434, 5.887], [3.649, 0.864, 0.223], [1.927, 11.087, 4.469], [7.892, 10.401, 4.004], [10.793, 0.062, 0.929], [11.62, 11.58, 6.337], [7.209, 3.955, 10.879], [6.242, 2.73, 3.551], [9.512, 2.405, 11.843], [1.403, 11.396, 11.659], [1.95, 9.208, 9.83], [0.29, 6.78, 3.019], [6.686, 1.496, 0.277], [6.259, 10.702, 1.252], [11.368, 4.617, 4.494], [3.28, 1.482, 3.977], [0.139, 2.327, 8.012], [8.724, 3.49, 4.052], [0.559, 11.49, 8.882], [11.367, 9.856, 11.074], [4.734, 2.574, 5.954], [9.786, 5.384, 10.963], [9.481, 9.733, 6.113], [7.594, 2.365, 6.511], [1.525, 3.757, 2.867], [8.219, 6.6, 0.832], [4.866, 10.131, 3.712], [4.259, 11.371, 6.116], [3.101, 10.763, 1.935], [3.956, 5.277, 6.757], [0.811, 5.568, 0.337], [7.891, 7.529, 5.282], [9.167, 9.86, 1.377], [3.371, 11.752, 9.292], [0.615, 1.696, 4.771], [10.889, 0.977, 10.295], [0.333, 9.143, 5.025], [11.722, 3.8, 10.457], [1.641, 8.438, 0.637], [9.166, 6.052, 3.397], [6.915, 8.74, 11.687], [0.231, 9.822, 2.136], [10.645, 4.593, 1.619], [6.291, 0.435, 4.882], [5.076, 8.014, 9.997], [5.429, 0.98, 7.905], [9.946, 8.6, 3.463], [4.657, 8.204, 1.486], [9.424, 3.561, 8.829], [4.703, 9.754, 8.194], [10.694, 2.228, 2.79]]}}, "structure_relaxed_by_dft": {"cubic_cell_side_angstrom": 11.939, "positions_angstrom": {"Ir": [[1.141, 0.633, 2.32], [9.371, 8.294, 10.716], [9.073, 0.7, 5.059], [3.59, 8.582, 5.896], [9.878, 10.312, 8.759], [7.17, 8.266, 2.701], [5.253, 0.636, 2.413], [3.502, 2.984, 8.399]], "Ta": [[2.043, 10.123, 7.213], [10.785, 7.088, 5.573], [1.801, 3.675, 5.994], [4.622, 5.311, 9.501], [7.495, 9.157, 8.773], [7.414, 6.38, 9.791], [1.745, 1.887, 10.081], [2.934, 6.788, 11.065], [2.277, 1.004, 6.928], [6.38, 3.9, 8.157], [10.804, 11.354, 3.698], [6.418, 4.865, 5.393], [6.043, 11.347, 10.248], [0.432, 2.392, 0.607], [8.638, 11.276, 11.196], [8.882, 5.12, 6.411], [10.502, 2.738, 6.075], [3.993, 10.043, 11.474], [1.858, 6.307, 5.075], [2.567, 8.481, 3.347], [2.851, 3.965, 11.659], [3.948, 4.346, 4.113], [4.812, 3.343, 1.469], [2.863, 7.385, 8.166], [4.991, 7.195, 4.346], [4.974, 2.267, 10.44], [5.927, 7.001, 7.374], [10.834, 7.502, 0.88], [7.988, 3.823, 1.493], [11.464, 5.275, 7.701], [8.352, 0.745, 2.224], [1.824, 4.916, 9.093], [3.163, 6.0, 2.009], [5.598, 5.891, 0.103], [9.489, 7.195, 8.225], [11.755, 8.659, 7.933], [7.791, 1.53, 9.499], [6.247, 5.55, 2.715]], "W": [[0.146, 7.043, 10.145], [9.744, 0.765, 7.793], [7.461, 11.385, 7.197], [6.289, 9.443, 5.909], [3.219, 1.23, 0.565], [1.969, 11.07, 4.478], [7.932, 10.407, 4.01], [10.803, 0.054, 0.917], [11.627, 11.569, 6.358], [7.166, 3.901, 10.893], [6.239, 2.687, 3.608], [9.481, 2.368, 11.853], [1.389, 11.43, 11.688], [1.959, 9.246, 9.856], [0.331, 6.764, 2.982], [6.664, 1.422, 0.281], [6.268, 10.659, 1.24], [11.399, 4.625, 4.459], [3.27, 1.533, 3.96], [0.165, 2.372, 8.019], [8.74, 3.499, 4.062], [0.524, 11.503, 8.88], [11.41, 9.829, 11.06], [4.718, 2.588, 6.001], [9.767, 5.423, 10.91], [9.481, 9.722, 6.087], [7.587, 2.349, 6.52], [1.657, 3.677, 2.786], [8.221, 6.542, 0.808], [4.906, 10.108, 3.73], [4.288, 11.359, 6.106], [3.141, 10.771, 1.991], [3.923, 5.272, 6.768], [0.8, 5.572, 0.319], [7.918, 7.538, 5.342], [9.189, 9.864, 1.394], [3.347, 11.795, 9.337], [0.638, 1.647, 4.749], [10.87, 0.968, 10.282], [0.372, 9.137, 5.042], [11.674, 3.827, 10.404], [1.683, 8.465, 0.626], [9.17, 6.075, 3.398], [7.001, 8.703, 11.688], [0.275, 9.823, 2.129], [10.664, 4.586, 1.636], [6.309, 0.447, 4.935], [5.095, 8.034, 10.038], [5.415, 0.98, 7.93], [9.976, 8.592, 3.464], [4.704, 8.207, 1.471], [9.407, 3.569, 8.812], [4.706, 9.795, 8.224], [10.687, 2.239, 2.811]]}}, "run_times": ["tight r²SCAN relaxation in our DFT code, 6 runs (100 atoms): 57 to 175 s each on 16 vCPUs (AMD EPYC, Intel Xeon).", "r²SCAN relaxations in our DFT code at a strain of each sign, 21 runs (100 atoms): 115 to 359 s each on 16 vCPUs (AMD EPYC, Intel Xeon)."]}